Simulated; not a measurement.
{"formula": "Sr2Al3Ge", "space_group": "R-3m", "property": "Bader charges", "method": {"name": "r²SCAN, with Bader's analysis of the density", "program": "our DFT code", "known_error": "In our tests on over 100 crystals, our DFT code's and VASP's mean charges of an element differed by 0.01 e in the median, and by about 0.3 e at most, in perchlorates, where our DFT code's match a calculation with all the electrons."}, "notes": ["A Bader charge is not an oxidation state: in a salt it's usually smaller, and in an alloy it also counts how the atoms share the space.", "Our own script averages the atoms' charges, and gives any maximum of the density on a bond between two like atoms of a non-metal or metalloid to those atoms.", "Electrons between the atoms, as in an electride, count as an atom's unless the density has a maximum there."], "structure": {"cell": {"a": 5.677, "c": 14.774}, "sites": [["Sr", "6c", 0, 0, 0.3745], ["Al", "9d", 0.5, 0, 0.5], ["Ge", "3a", 0, 0, 0]], "relaxed_in": "r²SCAN", "starting_structure": "a calculated one from the Alexandria database"}, "values": {"mean_charges_e": {"Sr": 1.23, "Al": -0.3, "Ge": -1.57}, "mean_basin_volumes_Å3": {"Sr": 19.2, "Al": 22.8, "Ge": 30.7}}, "ground_state": {"method": "r²SCAN", "program": "our DFT code", "energy_above_hull_meV_per_atom": 109, "magnetic_order": "none"}, "notes_on_the_results": {"notes": ["The remaining notes are on the crystal's structure and ground state.", "Another structure of this formula, one from Alexandria in space group Pmm2, lies 80 meV per atom below the crystal."]}, "run_times": {"this_property": ["Our DFT code, r²SCAN single point with Bader charges (6 atoms, 9×9×9 k-mesh): 18 s on 4 vCPUs (Intel Xeon)."]}}